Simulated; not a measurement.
{"formula": "Eu2SiO4", "space_group": "Pnma", "property": "band gap and magnetic moments under pressure", "method": {"name": "r²SCAN, from cells of slightly less and more volume with the shape and atoms relaxed, at 0 K", "program": "dft", "known_error": "In our tests of r²SCAN on nine mostly stiff crystals without moments, the gap's dE/d ln V was on average 1.0 eV from the measured one and its dE/dP 7 meV per GPa, though a soft crystal's error per GPa can be many times that, and those tests say nothing of a magnet's slopes."}, "notes": ["The remaining notes are on the crystal's structure and ground state.", "r²SCAN can make the volume of a compound of divalent Eu 5% too small.", "r²SCAN puts europium's filled 4f states too high, so the real gap may be much wider than r²SCAN's.", "r²SCAN can choose the wrong magnetic order, or give one to a crystal that really has none."], "caution": "Some of these results are doubtful; see the notes after them.", "structure": {"cell": {"a": 7.063, "b": 5.543, "c": 9.822}, "sites": [["Eu", "4c", 0.0073, 0.25, 0.1965], ["Eu", "4c", 0.3462, 0.25, 0.927], ["Si", "4c", 0.278, 0.25, 0.5779], ["O", "4c", 0.0072, 0.25, 0.9226], ["O", "4c", 0.1901, 0.25, 0.4225], ["O", "8d", 0.1931, 0.0092, 0.6506]], "relaxed_in": "r²SCAN", "starting_structure": "a calculated one from the Materials Project"}, "values": {"gap_slope_with_pressure_meV_per_GPa": 25.8, "gap_slope_with_log_volume_eV": -2.27, "least_direct_gap_slope_with_log_volume_eV": -2.27, "log_moment_slope_with_log_volume": 0.01, "hydrostatic_bulk_modulus_GPa": 88.1}, "ground_state": {"method": "r²SCAN", "program": "dft", "energy_above_hull_meV_per_atom": 10, "band_gap_eV": 0.32, "magnetic_order": "ferromagnetic"}, "notes_on_the_results": {"notes": ["With 1% less and more volume (steps of 0.01 in ln V), and the shape and atoms relaxed, in the same magnetic order, the pressure changes by +0.90 and −0.86 GPa, which is a bulk modulus of 88.1 GPa. Each 1% of volume changes a by 0.21%, b by 0.37% and c by 0.43%.", "The r²SCAN gap changes by +23 meV when squeezed and by −22 meV when stretched, so dE/d ln V is −2.27 eV and dE/dP is 25.8 meV per GPa.", "The gap stays direct, so the least direct gap has nearly the same slope.", "The integral of the spin density's size, which is 2.03 μB per atom, changes by −0.01% when squeezed and by +0.01% when stretched, so d ln m/d ln V is 0.01. The net moment doesn't change.", "Its elastic constants didn't settle whether the structure is mechanically stable, and these results are for it with its symmetry kept.", "The remaining notes are on the crystal's structure and ground state.", "The crystal lies 10 meV per atom above another structure of this formula, one from the Materials Project in space group P2_1/c."]}, "run_times": {"this_property": ["r²SCAN relaxation in a fixed cell, 8 runs (28 atoms, 108 k-points, spin-polarised): from 22 s (1 step) to 2.0 min (2 steps) on 16 vCPUs, summing to 10 min.", "r²SCAN single point with band energies, 3 runs (28 atoms, 108 k-points, bands at 28 k-points, spin-polarised): 21 to 75 s each on 16 vCPUs, summing to 2.5 min.", "Together these used 3.4 vCPU-hours."]}}